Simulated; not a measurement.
{"formula": "NbVGaC", "space_group": "P-6m2", "property": "electric field gradients and quadrupole couplings", "method": {"name": "r²SCAN", "program": "dft", "known_error": "In our tests on 74 crystals, none a known magnet or with a U, 83 quadrupole couplings lay typically 10% from the measured ones, but small ones can be far off, and in four salts with nearly degenerate d orbitals Fe's Mössbauer splittings were mostly 1.6 to 3 times too large."}, "notes": ["The gradients are for atoms at rest. Vzz is the tensor's principal value of largest size. A coupling is the size of eQVzz/h, for the isotope's tabulated quadrupole moment Q (Stone, IAEA, INDC(NDS)-0833, 2021). A site's number counts its element's sites in the structure's order.", "The gradients are those of the magnetic state, whose order, uneven filling of the orbitals or slight distortion can give a site a gradient or an asymmetry that the structure's symmetry forbids. Where it makes a site's atoms differ, the largest is given. An NQR line leaves out the hyperfine field of that order, which would split it."], "caution": "Some of these results are doubtful; see the notes after them.", "structure": {"cell": {"a": 3.039, "c": 13.177}, "sites": [["Nb", "2g", 0, 0, 0.3317], ["V", "2h", "1/3", "2/3", 0.1561], ["Ga", "1a", 0, 0, 0], ["Ga", "1d", "1/3", "2/3", 0.5], ["C", "2i", "2/3", "1/3", 0.2335]], "relaxed_in": "r²SCAN", "starting_structure": "a calculated one from the Open Quantum Materials Database"}, "values": {"sites": {"Nb": {"Vzz_1e21_V_per_m2": 4.72, "asymmetry": 0.01, "isotope": "93Nb", "quadrupole_coupling_size_MHz": 36.5, "highest_NQR_line_MHz": 6.08}, "V": {"Vzz_1e21_V_per_m2": 0.7, "asymmetry": 0.02, "isotope": "51V", "quadrupole_coupling_size_MHz": 0.879, "highest_NQR_line_MHz": 0.188}, "Ga1": {"Vzz_1e21_V_per_m2": -13.2, "asymmetry": 0.01, "Vzz_axis": "along c", "isotope": "69Ga", "quadrupole_coupling_size_MHz": 54.6, "highest_NQR_line_MHz": 27.3}, "Ga2": {"Vzz_1e21_V_per_m2": -13.4, "asymmetry": 0.0, "Vzz_axis": "along c", "isotope": "69Ga", "quadrupole_coupling_size_MHz": 55.5, "highest_NQR_line_MHz": 27.8}, "C": {"Vzz_1e21_V_per_m2": 0.17, "asymmetry": 0.1}}}, "ground_state": {"method": "r²SCAN", "program": "dft", "energy_above_hull_meV_per_atom": 31, "magnetic_order": "antiferromagnetic", "kind_of_order_is_decided_in_this_method": false}, "notes_on_the_results": {"notes": ["By Löwdin's projections, Ga1's p orbital along the axis of Vzz holds 1.01 electrons, and the two across it 0.67 each on average; Ga2's p orbital along the axis of Vzz holds 0.97 electrons, and the two across it 0.64 each on average. These counts move charge from anions to cations, so they compare only between sites with like neighbours, and to about 0.03 electron. In our tests such counts followed large changes of a gradient, but not always those of about 10%.", "At Nb, V and C, a coarser mesh of k-points may change the gradient by up to a quarter, or by 0.04 × 10²¹ V/m² where it is small.", "The remaining notes are on the crystal's structure and ground state.", "The magnetic order is undecided, since the lowest states are too close to rank with confidence. Only some starts reach its moments, and DFT often gives such a metal moments that the real one lacks, so this one's may not be real."]}, "run_times": {"this_property": ["r²SCAN single point with electric field gradients, 2 runs (16 atoms, spin-polarised): 1.7 min (512 k-points) and 2.6 min (1,152 k-points) on 16 vCPUs (Intel Xeon).", "r²SCAN single point (16 atoms, 512 k-points, spin-polarised): 46 s on 16 vCPUs (AMD EPYC).", "Together these used 81 vCPU-minutes."]}}